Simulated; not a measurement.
{"formula": "Sr2Rh2Zn15", "space_group": "R-3m", "property": "electric field gradients and quadrupole couplings", "method": {"name": "r²SCAN", "program": "dft", "known_error": "In our tests on 74 crystals, 83 quadrupole couplings of various elements lay typically 10% from the measured ones, and within 25% four times in five, though small ones can be far off."}, "notes": ["The gradients are for atoms at rest. Vzz is the tensor's principal value of largest size. A coupling is the size of eQVzz/h, for the isotope's tabulated quadrupole moment Q (Stone, IAEA, INDC(NDS)-0833, 2021). A site's number counts its element's sites in the structure's order."], "caution": "Some of these results are doubtful; see the notes after them.", "values": {"sites": {"Sr": {"Vzz_1e21_V_per_m2": -0.84, "asymmetry": 0.0, "isotope": "87Sr", "quadrupole_coupling_size_MHz": 6.22, "highest_NQR_line_MHz": 1.04}, "Rh": {"Vzz_1e21_V_per_m2": null}, "Zn1": {"Vzz_1e21_V_per_m2": -3.72, "asymmetry": 0.9, "Vzz_axis": "towards a neighbouring Rh", "isotope": "67Zn", "quadrupole_coupling_size_MHz": 11.0, "highest_NQR_line_MHz": 2.95}, "Zn2": {"Vzz_1e21_V_per_m2": -1.61, "asymmetry": 0.18, "Vzz_axis": "at 43° to its shortest bond (to Zn)", "isotope": "67Zn", "quadrupole_coupling_size_MHz": 4.74, "highest_NQR_line_MHz": 1.41}, "Zn3": {"Vzz_1e21_V_per_m2": 2.33, "asymmetry": 0.89, "Vzz_axis": "at 85° to its shortest bond (to Zn)", "isotope": "67Zn", "quadrupole_coupling_size_MHz": 6.88, "highest_NQR_line_MHz": 1.85}}}, "structure": {"cell": {"a": 9.063, "c": 13.069}, "sites": [["Sr", "6c", 0, 0, 0.3417], ["Rh", "6c", 0, 0, 0.1055], ["Zn", "9d", 0.5, 0, 0.5], ["Zn", "18f", 0.278, 0, 0], ["Zn", "18h", 0.1621, 0.8379, 0.1793]], "relaxed_in": "r²SCAN", "starting_structure": "a calculated one from the Alexandria database"}, "ground_state": {"method": "r²SCAN", "program": "dft", "energy_above_hull_meV_per_atom": 59, "magnetic_order": "none"}, "notes_on_the_results": {"notes": ["In 10²¹ V/m², Vzz comes out as −0.21 (asymmetry 0.00) at Rh. That isn't given as a value, since it changes much with the k-points.", "At Sr, a coarser mesh of k-points may change the gradient by up to a quarter, or by 0.04 × 10²¹ V/m² where it is small.", "Where the asymmetry is near 1, Vzz's sign and axis say little."]}, "run_times": {"this_property": ["r²SCAN single point with electric field gradients, 2 runs (19 atoms): 9 s (400 k-points) and 31 s (720 k-points) on 16 vCPUs."]}}